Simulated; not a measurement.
{"formula": "PbCO3", "space_group": "Pnma", "property": "lattice thermal conductivity", "of": {"temperature_K": 300}, "method": {"name": "the phonons' Boltzmann equation with three-phonon, four-phonon and isotope scattering, and wave-like tunnelling between branches, on forces from r²SCAN", "program": "The DFT code, phono3py 4.13 and FourPhonon 1.3, with our own scripts for the force constants", "known_error": "In our tests near 300 K, some in PBEsol, crystals that were too anharmonic for this method or had imaginary modes came out at 0.3 to 4 times the measured value."}, "notes": ["Wavevectors q are in the reciprocal axes of the conventional cell.", "The vibrations are calculated without spin–orbit coupling, which can shift them with such heavy atoms.", "The remaining notes are on the crystal's structure and ground state.", "The gap in r²SCAN is typically 20 to 30% too narrow, by our tests.", "With spin–orbit coupling a gap in r²SCAN is usually too narrow, so it needn't be nearer the real one than the gap without."], "caution": "Some of these results are doubtful; see the notes after them.", "values": {"conductivity_W_per_m_K": null}, "structure": {"cell": {"a": 6.095, "b": 5.189, "c": 8.529}, "sites": [["Pb", "4c", 0.2459, 0.25, 0.0831], ["C", "4c", 0.0886, 0.25, 0.7397], ["O", "4c", 0.097, 0.25, 0.5887], ["O", "8d", 0.0906, 0.0351, 0.8154]], "relaxed_in": "r²SCAN", "starting_structure": "a measured one from the Crystallography Open Database"}, "ground_state": {"method": "r²SCAN", "program": "dft", "energy_above_hull_meV_per_atom": 0, "magnetic_order": "none"}, "notes_on_the_results": {"notes": ["The conductivity isn't settled, since at 300 K the calculated widths of its phonons are on average 20.5% of their frequencies, counting none as over 100%, and we trust this perturbation theory only up to 8%. Without four-phonon scattering, whose calculated rates are unsure once they are so high, the mean width would be 10.1%. The fitted force constants give no imaginary phonon.", "The solution itself came to 0.83 W/(m K), as a mean over directions. That and the figures below may be far off, and count as no values. In our tests, crystals that were too anharmonic mostly came out at 0.4 to 0.9 times their measured conductivities, but CuI at 4 times. The force constants were fitted to the forces in 70 randomly displaced supercells, with Born charges found by perturbation theory with r²SCAN.", "By direction, the solution came to 0.60 W/(m K) along a, 0.90 along b and 0.98 along c.", "The heat capacity is 2.07 MJ/(m³ K). In displacements as large as classical thermal motion's, the cubic forces are 13% of the harmonic ones. The strongest bonds set that figure, which says little of a loosely held atom. Over all the modes, most of which carry little heat, the phonons' widths are on average 20.5% of their frequencies, and would be 10.1% without four-phonon scattering. Four-phonon collisions make 32% of the scattering of those that carry the heat.", "Half of the heat is carried by phonons below 33 cm⁻¹, and nine tenths below 180, in a spectrum that reaches 1497 and whose widest gap runs from 255 to 665. Half is carried by free paths of over 4.0 nm, in modes that hold 1.2% of the heat capacity. Half is carried by phonons that are faster than 1.6 km/s, and half by those that live longer than 3.2 ps. These medians follow whichever modes still carry the heat, so more scattering can raise them.", "By frequency, in steps of 100 cm⁻¹ from zero, the shares of the heat are 83, 8, 1, 0, 0, 0 and 6%, with 2% above 700. By branch, counted from the lowest at each wavevector, the first 6 carry 29, 23, 7, 6, 2 and 1%, and the other 54 together 31%.", "These are the 8 modes with the largest shares of the heat on this mesh of 315 wavevectors, each with its number of equivalent wavevectors, its frequency, speed and lifetime, and their joint share: branch 3 at q = (0, 0, 1/5), ×2, 31 cm⁻¹, 3.9 km/s, 4.0 ps, 2.9%; branch 2 at q = (1/7, 0, 0), ×2, 16 cm⁻¹, 2.0 km/s, 16 ps, 2.8%; branch 1 at q = (1/7, 0, 1/5), ×4, 16 cm⁻¹, 1.4 km/s, 16 ps, 2.5%; branch 1 at q = (1/7, 0, 0), ×2, 12 cm⁻¹, 1.6 km/s, 22 ps, 2.4%; branch 1 at q = (0, 1/9, 1/5), ×4, 19 cm⁻¹, 1.8 km/s, 9.9 ps, 2.4%; branch 1 at q = (1/7, 1/9, 1/5), ×8, 20 cm⁻¹, 1.5 km/s, 7.9 ps, 2.4%; branch 2 at q = (0, 0, 1/5), ×2, 15 cm⁻¹, 1.8 km/s, 16 ps, 2.4%; branch 2 at q = (0, 1/9, 1/5), ×4, 19 cm⁻¹, 1.8 km/s, 10 ps, 2.3%. The modes nearest Γ also stand for the longer waves that the mesh misses, so their shares, and those of the lowest frequencies, depend on the mesh. The four-phonon rates are sampled at random, so the lifetime and share of a mode that is scattered mostly that way can be far off.", "It would be 29% higher without four-phonon scattering, 1% higher with one isotope of each element, and the same by relaxation times, which treat every collision as resisting the flow. Tunnelling between modes gives 51% of it, or 0.42 W/(m K), which is left out of the shares of the heat above. Our own correction for the longest sound waves, which phono3py's mesh samples poorly, gives 8% of the conductivity. In grains of 100 nm, whose walls scatter every phonon, it is 0.79 W/(m K), or 95% as much. That includes 0.42 W/(m K) of tunnelling, which was calculated again with the walls' scattering added to the modes' widths. Of the heat in those grains, tunnelling aside, half is carried below 37 cm⁻¹ and nine tenths below 195, and the lowest three branches carry 56%. With tunnelling, the conductivity within such a grain is 0.56 W/(m K) along a, 0.87 along b and 0.94 along c. Tunnelling isn't calculated again for the mean values without four-phonon scattering and with one isotope of each element, but is held at 0.42 W/(m K).", "By the fitted force constants, the lowest optical mode at Γ is 27 cm⁻¹, moving the atoms mostly along b, with 87% of its kinetic energy on Pb and 13% on O; and the lowest mode of the waves that double the cell, at q = (0, 0, 1/2), is 32 cm⁻¹, moving the atoms mostly along b, with 92% of its kinetic energy on Pb. Under 40 cm⁻¹ the fit can be off by tens of cm⁻¹, and can hide a weak instability. A mode can be low because its atoms are heavy, so these shares needn't show which atom is held most loosely.", "At 300 K its phonons are strongly damped. Heat then also shifts their frequencies, which is left out, and can change the value by a third or more. The widths and the four-phonon share may be too high, and the conductivity too low, since the crystal has stiff bonds, with phonons up to 1497 cm⁻¹, and where such bonds swing, as in a molecular ion, this method can overstate four-phonon scattering.", "A separate calculation of its harmonic spectrum, by frozen waves, found no imaginary mode at its own wavevectors."]}, "run_times": {"this_property": ["Drawing of randomly displaced supercells: 2 s on 4 vCPUs (AMD EPYC).", "r²SCAN single point, 60 runs: from 9 s (100 atoms, 2 k-points) to 22 s (100 atoms, 6 k-points) on 16 vCPUs, summing to 13 min.", "r²SCAN single point, 14 runs: from 17 s to 27 s (both of those: 60 atoms, 4 k-points) on 4 vCPUs (AMD EPYC), summing to 5.0 min.", "r²SCAN DFPT permittivity and Born charges with their ground state (20 atoms, 36 k-points, further k-points of its own for the field's response): 18 s on 16 vCPUs (AMD EPYC).", "phono3py and FourPhonon, phonon Boltzmann transport with three-phonon scattering and randomly sampled four-phonon processes, after a fit of force constants to given forces (20 atoms, 315 three-phonon q-points): 4.4 min on 16 vCPUs (Intel Xeon).", "Together these used 5.1 vCPU-hours."]}}